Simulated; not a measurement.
{"formula": "Cr6NiIr5", "space_group": "Immm", "property": "magnetic ground state among collinear orders", "method": {"name": "r²SCAN", "program": "dft", "known_error": "On metals of V to Ni other than oxides and halides in our tests, it told rightly whether a magnet has a net moment or is an antiferromagnet in 82 of 96, made strong magnets' net moments 14% too large on average, and gave moments to 13 of 22 that have no magnetic order. Its competing phases and elements may have used any of our builds. Put on one zero, their energies agreed within 0.13 meV per atom in nine of ten, but about one magnetic run in fifty ended in another state."}, "notes": ["The moments are spins alone, and a site's is that within a sphere whose radius is about 0.4 of its atom's shortest bond.", "A label such as Cr1 counts that element's sites, in the structure's order.", "The values with spin–orbit coupling rest on a further run, with no atom moved and the spins started along c. All the others leave it out.", "r²SCAN puts the magnetic metals Cr, Fe and Co too low in energy beside many of their compounds, so one that has been made can seem unstable, most of all where that element is among its competing phases.", "Plain r²SCAN's moments in the antiferromagnetic metals that we tested were about right where the measured ones are large, but 1 to 2 μB too high where those are about 2 μB or less. Plain r²SCAN also gives moments, small or large, to many metals that have no magnetic order.", "r²SCAN's large moments on Cr made several metals' volumes over 5% too large in our tests."], "caution": "Some of these results are doubtful; see the notes after them.", "structure": {"cell": {"a": 3.795, "b": 7.398, "c": 11.37}, "sites": [["Cr", "4g", 0, 0.2473, 0], ["Cr", "8l", 0, 0.251, 0.3349], ["Ni", "2b", 0, 0.5, 0.5], ["Ir", "2c", 0.5, 0.5, 0], ["Ir", "4i", 0, 0, 0.1608], ["Ir", "4j", 0.5, 0, 0.331]], "relaxed_in": "r²SCAN", "starting_structure": "a calculated one from the Alexandria database"}, "values": {"magnetic_order": "antiferromagnetic", "kind_of_order_is_decided_in_this_method": true, "net_moment_μB_per_formula_unit": 0.0, "site_moments_μB": {"Cr1": [2.54, -2.54], "Cr2": [2.61, -2.61], "Ni": [0.06, -0.06], "Ir2": [0.03, -0.03], "Ir3": [0.04, -0.04]}, "with_spin_orbit": {"sizes_of_spin_moments_μB": {"Cr": 2.58}}, "without_it_on_the_same_k_points": {"sizes_of_spin_moments_μB": {"Cr": 2.59}}, "list_of_orders": [{"order": "the ground state's order (spins opposed in all of the Cr1–Cr2 pairs at 2.67 Å, all of the Cr2–Cr2 pairs at 2.78 Å and none of the Cr1–Cr1 pairs at 3.59 Å)", "energy_meV_per_magnetic_atom": -82}, {"order": "spins opposed in all of the Cr1–Cr2 pairs at 2.67 Å, none of the Cr2–Cr2 pairs at 2.78 Å and none of the Cr1–Cr1 pairs at 3.59 Å", "energy_meV_per_magnetic_atom": 0}, {"order": "spins opposed in half of the Cr1–Cr2 pairs at 2.67 Å, half of the Cr2–Cr2 pairs at 2.78 Å and all of the Cr1–Cr1 pairs at 3.59 Å", "energy_meV_per_magnetic_atom": 14.6}]}, "ground_state": {"method": "r²SCAN", "program": "dft", "energy_above_hull_meV_per_atom": 6}, "notes_on_the_results": {"notes": ["By their coarse meshes of k-points, the list's energies can be several meV off.", "Spins are opposed in all of the Cr1–Cr2 pairs at 2.67 Å and in all of the Cr2–Cr2 pairs at 2.71 Å. The spins form alternating (100) layers, 1.9 Å apart.", "This is the lowest state found from 27 collinear starts. The list's distances and energies, per Cr, are from rougher runs with fewer k-points, on the structure relaxed from parallel spins. With the two compared states relaxed and with the full k-points, this state lies 92 meV per Cr below the state that parallel spins led to. Some spins of a parallel start turned over by themselves, so there is no relaxed parallel state to compare with. The list leaves out further states, from +16.6 up."]}}